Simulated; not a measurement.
{"formula": "NaAg2Cl4", "space_group": "Imma", "property": "orbital make-up of the electronic states", "method": {"name": "r²SCAN+rVV10, with Löwdin's projections of the states", "program": "our DFT code", "known_error": "In our tests on 61 crystals, our DFT code and VASP agreed within 0.05 eV on a centre and 1 point on a share nine times in ten, but another choice of orbitals often changes a share by 10 to 60% of itself, and typically moves a centre by 0.1 eV, or by 0.3 for an early metal's d and 0.7 for a metal's p."}, "notes": ["Our DFT code projects the states on free atoms' orbitals, made orthogonal by Löwdin's method, and our own script averages over energy, so counts and shares are approximate.", "A shell's centre is the mean energy of the middle 80% of its filled states, over all its element's atoms, and its marks are the means around their 10% and 90% points. Its count includes its share of the bonds, so a formally empty shell has one too.", "Energies are from the Fermi level, and states are counted down to −12 eV, or −17 for Cl 3p. A shell may have gaps between its marks, so its centre is a mean and needn't be a level. Weight in a distant band can pull a mark far out, and the centre too.", "Densities of states are of both spins, and are converged to about 5%, except beside narrow peaks and in dips. Those at the Fermi level are averaged over about 0.1 eV, so beside a steep edge they take in its tail.", "The rest of the states lies in shells that aren't named, such as most elements' outer s, or in no orbital, as between the atoms. Most metals' empty p shells aren't projected on, so their neighbours' counts and shares take in part of that weight."], "caution": "The crystal's structure or ground state is in some doubt; see the notes after the results.", "structure": {"cell": {"a": 7.884, "b": 8.525, "c": 9.034}, "sites": [["Na", "4a", 0, 0, 0], ["Ag", "4c", 0.25, 0.25, 0.25], ["Ag", "4e", 0, 0.25, 0.695], ["Cl", "8h", 0, 0.041, 0.2924], ["Cl", "8i", 0.2178, 0.25, -0.0413]], "relaxed_in": "r²SCAN+rVV10", "starting_structure": "a calculated one from the Alexandria database"}, "values": {"filled_shells": {"Ag 4d": {"electrons_per_atom": 9.7, "centre_eV": -2.72, "lower_mark_eV": -4.2, "upper_mark_eV": -1.0}, "Cl 3p": {"electrons_per_atom": 5.6, "centre_eV": -2.68, "lower_mark_eV": -4.4, "upper_mark_eV": -0.8}}, "states_at_the_fermi_level_per_eV_per_atom": 0.5, "mean_states_per_eV_per_atom_in_ranges_from_the_fermi_level": {"−1.5 to 0 eV": 0.76, "−0.3 to 0 eV": 0.73, "0 to 0.3 eV": 0.45, "0 to 1.5 eV": 0.096}, "shares_at_the_fermi_level_percent": {"Cl 3p": 58, "Ag 4d": 40, "the rest": 2}, "states_at_the_fermi_level_per_eV_per_atom_of_its_element": {"Ag 4d": 0.7, "Cl 3p": 0.5}}, "ground_state": {"method": "r²SCAN+rVV10", "program": "our DFT code", "energy_above_hull_meV_per_atom": 25, "magnetic_order": "none"}, "notes_on_the_results": {"notes": ["Within 1.5 eV of the Fermi level the density of states, per eV and atom and averaged over about 0.1 eV, is highest (1.83) at the lower end of that range. Within 1.5 eV of the Fermi level it is lowest (0.000) at the upper end of that range.", "The remaining notes are on the crystal's structure and ground state.", "The crystal's relaxation moved far from the starting structure.", "By the formula's charges, there are holes on its Ag or its anions, which r²SCAN+rVV10 may spread too far. So the real crystal may have moments or a gap, as most other salts with such holes do in our calculations."]}, "run_times": {"this_property": ["Our DFT code, r²SCAN+rVV10 single point with density of states (14 atoms, 6×6×6 k-mesh, 12×12×12 k-mesh for the density of states): 63 s on 16 vCPUs (Intel Xeon)."]}}